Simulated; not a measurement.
{"formula": "MnRuZn2", "space_group": "I4/mmm", "property": "optical response and colour of a metal", "method": {"name": "r²SCAN", "program": "dft", "known_error": "In our tests on 21 metals, its reflectance near 633 nm missed the measured one by 4 percentage points in the median, but by 19 to 28 in copper, TiN and AuAl₂, and in an earlier test by 38 in VN."}, "notes": ["The spectrum is that of independent particles, without local fields or spin–orbit coupling. The free electrons' damping isn't calculated, but taken as 0.1 eV. The transitions between bands are smeared by 0.1 eV, and their lifetimes, which would smooth peaks and dips, are left out.", "A reflectance is a flat surface's at normal incidence, and the colour is that of its mirror reflection in daylight. They and ε are means over polarisations. The film is free-standing and has that mean ε, and the sunlight is AM1.5G. The sphere is far smaller than the wavelength, and a value for a range is a mean over photon energy. The dip is the lowest clear local minimum from 390 to 750 nm, and its place is only rough.", "These are the figures of the magnetic order that is given, and can change much with that order. The plasma energy and colour can be far off if the moments are false.", "The lowest plasmon is taken as the first energy at which ε₁ rises through zero with an ε₂ under 2, or under 5 if that zero is sharp. The strongest peak of energy loss can lie far higher. Over 8 eV ε₁ often grazes zero, so the plasmon can be many eV wide, and another zero could have counted. Its energy hasn't been tested against measurement.", "The remaining notes are on the crystal's structure and ground state.", "r²SCAN can give a metal moments that are too large, or that the real one lacks, and can choose the wrong order."], "caution": "The crystal's structure or ground state is in some doubt; see the notes after the results.", "values": {"unscreened_plasma_energy_of_free_electrons_eV": 5.37, "least_unscreened_plasma_energy_over_polarisations_eV": 5.14, "polarisation_of_plasmon_and_onset": "along c", "lowest_plasmon_eV": 15.94, "interband_onset_eV": null, "reflectance_percent": {"450 nm": 58, "550 nm": 55, "633 nm": 50, "650 nm": 49}, "permittivity_at_633_nm": {"ε1": 8.3, "ε2": 20}, "dip_in_reflectance": {"wavelength_nm": 680, "reflectance_percent": 49}, "interband_ε2": {"0.5 eV": 24, "0.75 eV": 20, "1 eV": 18, "1.25 eV": 19, "1.5 eV": 19, "2 eV": 21, "3 eV": 15, "5 eV": 6.5}, "colour_CIELAB": {"L*": 79, "a*": -3, "b*": -3, "C*": 4}, "sunlight_absorbed_by_an_opaque_piece_percent": 43, "daylight_through_a_10_nm_film_percent": 18, "width_of_hyperbolic_range_eV": 0.0, "absorption_of_a_small_sphere_in_water_um2_per_um3": {"400 to 700 nm": 13, "700 to 1350 nm": 6.5}, "mean_interband_ε2_from_800_to_2500_nm": 20}, "structure": {"cell": {"a": 3.787, "c": 7.623}, "sites": [["Mn", "2a", 0, 0, 0], ["Ru", "2b", 0, 0, 0.5], ["Zn", "4d", 0, 0.5, 0.25]], "relaxed_in": "r²SCAN", "starting_structure": "a calculated one from the Alexandria database"}, "ground_state": {"method": "r²SCAN", "program": "dft", "energy_above_hull_meV_per_atom": 0, "magnetic_order": "ferromagnetic"}, "notes_on_the_results": {"notes": ["The free electrons' plasma energy is 5.37 eV (5.1 across c and 5.8 along c). The plasmon is given for light polarised along c, where the crystal conducts best. That polarisation's ε₁ first rises through zero at 1.78 eV, but with an ε₂ of 18 that is too damped to count as a plasmon. The lowest zero that is sharp, or has little loss, is the plasmon at 15.94 eV.", "Up to 8 eV, the mean ε₂ of the transitions between bands has a local peak of 25 at 2.3 eV. For light polarised along c, the ε₂ of the transitions between bands is already over 1 at 0.3 eV, the lowest energy that is looked at, so no onset is given. A clear window, in which it stays under 1 just above the plasmon, is looked for only where the plasmon lies under 5 eV.", "The absorption of a small sphere of it in water has no strong, clear peak between 0.5 and 5 eV, but rises to 67 μm² per μm³ by 5 eV. The sphere's plasmon needs ε₁ near −3.5 and a small ε₂.", "From 4.93 eV to 6.15 eV, ε₁ is negative for one polarisation and positive for another, and that is the widest of several such stretches. But to count as hyperbolic it has to be larger in size than ε₂ in both, and no such range is 0.05 eV wide. Within that stretch it comes nearest at 5.64 eV, where ε is 0.95 + 6.8i across c and −0.83 + 5.3i along c.", "The remaining notes are on the crystal's structure and ground state.", "The ground state leaves out spin–orbit coupling, which is strong on Ru, and can change or remove the moments, and with them the order and any gap."]}, "run_times": {"this_property": ["r²SCAN single point with independent-particle optics (4 atoms, 3,888 k-points, 972-point k-mesh for the optics, 59 bands, k·p interpolation between the k-points, spin-polarised): 82 s on 4 vCPUs (AMD EPYC)."]}}